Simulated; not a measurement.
{"formula": "Ru2HfSn", "space_group": "P4/mmm", "property": "orbital make-up of the electronic states", "method": {"name": "r²SCAN, with Löwdin's projections of the states", "program": "our DFT code", "known_error": "In our tests on 61 crystals, our DFT code and VASP agreed within 0.05 eV on a centre and 1 point on a share nine times in ten, but another choice of orbitals often changes a share by 10 to 60% of itself, and typically moves a centre by 0.1 eV, or by 0.3 for an early metal's d and 0.7 for a metal's p."}, "notes": ["Our DFT code projects the states on free atoms' orbitals, made orthogonal by Löwdin's method, and our own script averages over energy, so counts and shares are approximate.", "A shell's centre is the mean energy of the middle 80% of its filled states, over all its element's atoms, and its marks are the means around their 10% and 90% points. Its count includes its share of the bonds, so a formally empty shell has one too.", "Energies are from the Fermi level, and states are counted down to −12 eV, or −17 for Hf 5d, Sn 5s and Sn 5p. A shell may have gaps between its marks, so its centre is a mean and needn't be a level. Weight in a distant band can pull a mark far out, and the centre too.", "Densities of states are of both spins, and are converged to about 5%, except beside narrow peaks and in dips. Those at the Fermi level are averaged over about 0.1 eV, so beside a steep edge they take in its tail.", "The rest of the states lies in shells that aren't named, such as most elements' outer s, or in no orbital, as between the atoms. Most metals' empty p shells aren't projected on, so their neighbours' counts and shares take in part of that weight.", "These states are calculated without spin–orbit coupling, which would split Hf 5d and Sn 5p."], "structure": {"cell": {"a": 4.474, "c": 3.284}, "sites": [["Ru", "2e", 0, 0.5, 0.5], ["Hf", "1a", 0, 0, 0], ["Sn", "1c", 0.5, 0.5, 0]], "relaxed_in": "r²SCAN", "starting_structure": "a calculated one from the Open Quantum Materials Database"}, "values": {"filled_shells": {"Ru 4d": {"electrons_per_atom": 7.5, "centre_eV": -2.88, "lower_mark_eV": -5.0, "upper_mark_eV": -1.4}, "Hf 5d": {"electrons_per_atom": 2.9, "centre_eV": -3.45, "lower_mark_eV": -6.1, "upper_mark_eV": -1.3}, "Sn 5s": {"electrons_per_atom": 1.2, "centre_eV": -9.25, "lower_mark_eV": -10.5, "upper_mark_eV": -6.0}, "Sn 5p": {"electrons_per_atom": 2.6, "centre_eV": -4.54, "lower_mark_eV": -6.7, "upper_mark_eV": -2.1}}, "states_at_the_fermi_level_per_eV_per_atom": 0.052, "mean_states_per_eV_per_atom_in_ranges_from_the_fermi_level": {"−1.5 to 0 eV": 0.46, "−0.3 to 0 eV": 0.017, "0 to 0.3 eV": 0.23, "0 to 1.5 eV": 0.59}, "shares_at_the_fermi_level_percent": {"Ru 4d": 89, "Sn 5p": 4, "Hf 5d": 3, "Sn 5s": 1, "the rest": 3}, "states_at_the_fermi_level_per_eV_per_atom_of_its_element": {"Ru 4d": 0.093, "Hf 5d": 0.006, "Sn 5s": 0.002, "Sn 5p": 0.008}}, "ground_state": {"method": "r²SCAN", "program": "our DFT code", "energy_above_hull_meV_per_atom": 67, "magnetic_order": "none"}, "notes_on_the_results": {"notes": ["Within 1.5 eV of the Fermi level the density of states, per eV and atom and averaged over about 0.1 eV, is highest (1.24) at the lower end of that range. Within 1.5 eV of the Fermi level it is lowest (0.017) at −0.15 eV.", "The remaining notes are on the crystal's structure and ground state.", "The crystal lies 67 meV per atom above another structure of this formula, one from the Materials Project in space group Fm-3m."]}, "run_times": {"this_property": ["Our DFT code, r²SCAN single point with density of states (4 atoms, 704 k-points, 4,500-point k-mesh for the density of states): 30 s on 4 vCPUs (AMD EPYC)."]}}